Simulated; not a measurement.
{"formula": "Pd2Se3", "space_group": "Pmmn", "property": "relaxed structure and formation energy", "method": {"name": "r²SCAN+rVV10", "program": "dft", "known_error": "On layered crystals in our tests, it missed measured formation enthalpies by 0.08 eV per atom and volumes by 1.9% on average. Its competing phases and elements may have used any of our builds. Put on one zero, their energies agreed within 0.13 meV per atom in nine of ten, but about one magnetic run in fifty ended in another state."}, "notes": ["A learned potential took the relaxation's first steps, and DFT finished it. No distortion of lower symmetry was looked for, except any that an order of spins or orbitals brings, so the crystal may be unstable against one.", "The hull is built from a list of measured and predicted phases of these elements, in the same method. Most of those were relaxed by a learned potential and then loosely by DFT, which in a few left the potential's cell as it was.", "In our tests the cohesive energies of 22 transition metals missed by 0.4 eV per atom on average, and a compound carries its elements' errors in proportion.", "A label such as Se1 counts that element's sites, in the structure's order.", "The formation energy is relative to fcc Pd (ferromagnetic in r²SCAN+rVV10, unlike the real metal; the moments lower that metal by about 10 meV per Pd atom) and trigonal Se.", "Our list of phases has no other structure of this formula, so none was compared."], "caution": "Some of these results are doubtful; see the notes after them.", "structure": {"origin_choice": 2, "cell": {"a": 5.894, "b": 5.995, "c": 6.701}, "sites": [["Pd", "4c", 0, 0, 0], ["Se", "2a", 0.25, 0.25, 0.2043], ["Se", "4e", 0.25, 0.0516, 0.7129]], "relaxed_in": "r²SCAN+rVV10", "before_relaxation": {"source": "a calculated one from the Open Quantum Materials Database", "space_group": "Pmmn", "origin_choice": 2, "cell": {"a": 5.96, "b": 6.099, "c": 7.042}, "sites": [["Pd", "4c", 0, 0, 0], ["Se", "2a", 0.25, 0.25, 0.1958], ["Se", "4e", 0.25, 0.0529, 0.7263]]}}, "values": {"formation_energy_eV_per_atom": -0.31, "energy_above_hull_meV_per_atom": 35, "cohesive_energy_eV_per_atom": 3.71, "band_gap_eV": 0.14, "gap_is_direct": false, "least_direct_gap_eV": 0.45, "density_g_per_cm3": 6.31, "volume_Å3_per_atom": 23.68, "magnetic_order": "none", "dimensions_of_bonding": 2, "is_polar": false, "nearest_neighbours_Å": {"Se–Se": 2.38, "Pd–Se": 2.44}, "neighbours": {"Pd": "4 Se (2 at 2.44 and 2 at 2.51 Å) and 4 Pd (2 at 2.95 and 2 at 3.00 Å) [PdSe₄ square]", "Se1": "4 Pd at 2.51 Å", "Se2": "1 Se at 2.38 Å and 2 Pd at 2.44 Å"}, "lowest_mixture_of_other_formulas": [{"formula": "PdSe2", "space_group": "P-3m1", "share_of_atoms": 0.6, "formation_energy_eV_per_atom": -0.323, "structure_is_by_analogy": true}, {"formula": "PdSe", "space_group": "P4_2/m", "share_of_atoms": 0.4, "formation_energy_eV_per_atom": -0.378, "structure_is_from": "the Materials Project"}], "energy_above_that_mixture_meV_per_atom": 35}, "notes_on_the_results": {"notes": ["With a gap as narrow as this crystal's, r²SCAN+rVV10 can put the wrong valley lowest, as it does in Ge.", "Through its 4 Se, Pd shares edges with 2 Pd, and corners with 4 Pd (Pd–Se–Pd 73 to 114°).", "The strongest bonds, judged by their lengths, form layers, and the shortest contact between those is Se–Se at 3.61 Å.", "The PdSe₂ in the mixture lies 9 meV per atom below a measured form, which is in space group Pbca (COD 1539273).", "The relaxed crystal is itself among the listed phases, one from OQMD.", "No moments survive from a start with parallel spins.", "The band gap is indirect, from Γ to the zone-boundary point k = (0.5, 0.5, 0.5). The least direct gap lies at Γ. Here k is in the reciprocal axes of the conventional cell.", "In r²SCAN+rVV10, a gap as narrow as this crystal's is often half the real one, or less."]}, "run_times": {"relaxation_and_ground_state": ["The learned potential PET-MAD, first guess at the structure, which DFT may not use (10 atoms): 16 s on 4 vCPUs (AMD EPYC).", "r²SCAN+rVV10 single point, 4 runs (10 atoms): from 7 s (54 k-points, spin-polarised, light settings) to 19 s (256 k-points) on 4 vCPUs, summing to 48 s.", "r²SCAN+rVV10 relaxation (10 atoms, 72 k-points, 7 steps): 7 s on 16 vCPUs (AMD EPYC).", "r²SCAN+rVV10 relaxation, 2 runs (10 atoms): 14 s (96 k-points, 3 steps) and 17 s (180 k-points, 2 steps) on 4 vCPUs (AMD EPYC 9R45).", "r²SCAN+rVV10 single point with band energies, 2 runs (10 atoms, 96 k-points): 14 s (bands at 8 k-points) and 21 s (bands at 127 k-points) on 4 vCPUs (AMD EPYC).", "Together these used 11 vCPU-minutes."]}}